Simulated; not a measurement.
{"material": "amorphous TiO₂", "defect": "Ge in place of Ti", "method": "These results are calculated by density functional theory, in the hybrid HSE06 unless a key names another functional. The film is modelled by 6 periodic cells, with no surface, which were chosen from 8 for a low energy and a wide gap. First the learned potential PET-MAD-S 1.6 quenched them from the melt at about 50 K/ps, with springs to keep hot anions from pairing. r²SCAN then aged each by keeping whichever of over 100 local disturbances lowered it, and r²SCAN+rVV10 relaxed it to zero stress. Plain r²SCAN then relaxed its atoms once more. Each site is a random Ti atom of a cell. The film only relaxes about the defect, and isn't melted or annealed with it, so an impurity that was there during growth may be bonded otherwise. Our plane-wave PAW DFT code relaxed each charge at fixed volume and spin, first in r²SCAN (500 eV) from distorted starts and from the neighbouring charges' structures, and then in HSE06 (450 eV) from the best of those, at Γ. Spin–orbit coupling and zero-point motion are left out. Charged cells have Kumagai and Oba's correction, and vertical levels that of Gake et al., both in our own code, with the film's dielectric constants from perturbation theory in r²SCAN, at Γ in one to three of its cells.", "known_error": "In our tests, mostly on vacancies, H and main-group guests in oxides and nitrides, a site's thermodynamic level in HSE06 moved by 0.05 eV in VASP at the same structures (root mean square), by 0.2 in a cell four times as large, and by 0.2 with 60% more starts, which moved a mean of six sites by 0.1. Most hardly moved, and a few by 1 eV or more. Those starts moved HSE06's vertical levels by 0.4 eV, and formation energies in both HSE06 and r²SCAN by 0.2, apart from two sites in Si₃N₄. Where we compared them, HSE06's gaps of such cells lay from about 1.5 eV under measured ones (SiO₂ and AlN) to about 1 over (Nb₂O₅), so whether a level near an edge is in a real film's gap isn't settled.", "check_against_measurements": "In HSE06, eleven vertical levels in amorphous oxides were 0.9 eV from measured absorption, photoemission and detrapping energies (root mean square), which misses our bar of 0.6, though an absorption also has the attraction that these leave out. The error in a change was 1.2 eV, against 2.1 for predicting none. HSE06's thermodynamic levels in two silicate glasses failed against redox potentials in melts: under 80% of pairs were in order, and changes were worse than predicting none. A melt compensates each charge and these cells don't, and the errors follow the defect's charge, by about 1 eV for each unit.", "definitions": "A level is the Fermi level at which two relaxed charges are equal in energy, whatever barrier lies between them. A vertical level keeps the atoms of its first charge, and has no attraction between electron and hole. Each method's edges are its own highest filled and lowest empty levels of the same cell with nothing added. They can be tail states, and they and the film's own traps can lie on the miscoordinated atoms that a fast quench leaves. U is the level at which a charge gains an electron less that at which it loses one. It is given only at sites where every carrier is on or beside the defect, and the spin on the Ge changes in both steps with no bond between anions made or broken, so its mean needn't be the difference of the mean levels. A carrier counts as spread if under about half of it lies in a sphere of 15 atoms' volume. So small a cell can't hold a shallow, hydrogen-like state. A state with no unpaired electron is spin-restricted. Each method has its own state of each charge, which is the lowest that it found, except that one with a spread carrier has to be 0.7 eV lower to count, and one with a carrier trapped elsewhere 0.5 eV. Charges that weren't tried can be lower, as the film itself can trap further carriers. A bond is any contact within 0.45 Å of the covalent radii's sum that no third atom bridges at over 80°. Formation energies have the Fermi level at the method's own valence edge, and exchange atoms with Ge and ω-Ti. They leave out what the glass itself gained, where undoing the defect shows a gain. If the Ge held all the change, its formal valence would be the charge plus 4. An atom's spin or share is that in its Voronoi cell.", "charges_tried": ["+1", "0", "−1", "−2"], "site": "2 of 6", "place_angstrom": [3.12, 1.49, 5.43], "bonds_of_the_Ti_that_was_there_in_r2scan": "O at 1.76, O at 1.87, O at 1.97, O at 1.99, O at 2.08, O at 2.62 Å", "the_host_cells_atoms_by_number_of_bonds_in_r2scan": {"O": {"2": 16, "3": 46, "4": 10}, "Ti": {"5": 8, "6": 26, "7": 2}}, "structure_before_relaxing_made_from_the_r2scan_host": {"lattice_angstrom": [[10.793, -0.065, -0.27], [-0.067, 10.968, -0.284], [-0.276, -0.288, 10.715]], "positions_angstrom": {"O1": [7.68, 6.9, 1.8], "O2": [7.91, 8.21, 5.47], "O3": [10.62, 1.47, -0.19], "O4": [2.48, 8.18, 9.56], "O5": [7.06, 0.1, 5.81], "O6": [9.34, 9.24, 10.44], "O7": [0.48, 2.34, 2.52], "O8": [8.64, 2.74, 4.87], "O9": [9.69, 10.28, 5.7], "O10": [10.11, 0.92, 4.14], "O11": [2.57, 9.88, 7.36], "O12": [8.84, 8.46, 7.78], "O13": [8.07, 4.98, 10.7], "O14": [4.33, 8.24, 6.93], "O15": [4.32, 9.82, 9.29], "O16": [4.97, 2.05, 4.67], "O17": [9.86, 8.01, 3.84], "O18": [8.25, 10.81, 8.24], "O19": [2.88, 0.3, 4.16], "O20": [3.62, 3.24, 7.32], "O21": [2.43, 6.11, 8.13], "O22": [8.29, 9.58, 2.93], "O23": [10.29, 6.23, 5.7], "O24": [3.7, 8.66, 4.06], "O25": [3.19, 6.56, 1.28], "O26": [7.42, 1.4, 3.32], "O27": [0.3, 3.58, 5.52], "O28": [8.16, 3.48, 1.76], "O29": [2.38, 2.29, 10.95], "O30": [8.43, 4.74, 6.47], "O31": [6.6, 2.62, 6.76], "O32": [1.12, 6.57, 0.01], "O33": [5.7, 4.17, 8.3], "O34": [7.05, 7.51, 9.61], "O35": [1.03, 5.68, 3.93], "O36": [1.36, 1.11, 6.26], "O37": [6.39, 9.19, 7.71], "O38": [5.96, 7.65, 3.84], "O39": [5.81, 10.2, 2.46], "O40": [5.01, 2.38, 9.98], "O41": [9.69, 2.17, 7.36], "O42": [9.18, 0.67, 1.75], "O43": [7.97, 2.4, 9.58], "O44": [7.0, 10.34, -0.1], "O45": [4.77, 6.48, 9.31], "O46": [5.75, 0.61, 8.55], "O47": [2.72, 3.16, 4.46], "O48": [0.59, 8.34, 7.14], "O49": [8.39, 5.83, 3.86], "O50": [1.73, 4.38, 1.92], "O51": [5.93, 4.85, 0.42], "O52": [4.22, 0.58, 0.74], "O53": [0.42, 10.17, 2.49], "O54": [2.4, 7.18, 5.72], "O55": [1.58, -0.3, 0.36], "O56": [0.13, 0.1, 8.54], "O57": [4.55, 3.57, 2.22], "O58": [5.46, 7.79, 1.02], "O59": [10.3, 5.99, 1.4], "O60": [1.02, 9.45, 4.84], "O61": [9.71, 6.04, 8.53], "O62": [3.93, 5.65, 4.1], "O63": [3.25, 9.34, 1.69], "O64": [4.84, 5.87, 6.65], "O65": [3.21, 4.57, 9.9], "O66": [4.19, 0.79, 6.79], "O67": [9.92, 4.03, 3.16], "O68": [1.45, 7.81, 3.03], "O69": [10.62, 3.69, 10.07], "O70": [6.11, 4.32, 4.86], "O71": [7.11, 6.44, 7.26], "O72": [6.73, 1.64, 0.95], "Ti73": [6.8, 1.71, 5.08], "Ti74": [9.37, 1.26, 8.88], "Ti75": [2.88, 6.72, -0.52], "Ti76": [1.0, 2.9, 0.78], "Ti77": [0.69, 7.38, 4.84], "Ti78": [9.46, 4.66, 4.98], "Ti79": [4.55, 10.14, 7.52], "Ti80": [5.34, 11.38, 10.14], "Ti81": [0.75, 10.3, 6.89], "Ti82": [3.88, 4.9, 8.06], "Ti83": [4.17, 7.09, 5.09], "Ti84": [10.0, 9.93, 3.7], "Ti85": [7.85, 7.73, 3.62], "Ti86": [5.73, 7.37, 8.01], "Ti87": [4.15, 3.65, 0.41], "Ti88": [9.19, 2.19, 3.0], "Ti89": [4.51, 3.84, 3.96], "Ti90": [1.5, 6.31, 1.97], "Ti91": [8.02, 9.75, 6.44], "Ti92": [6.54, 4.63, 6.6], "Ti93": [3.15, 10.07, -0.01], "Ti94": [9.02, 6.75, 7.08], "Ti95": [10.62, 10.78, 0.53], "Ti96": [1.13, 3.84, 3.64], "Ti97": [7.22, 3.37, 0.14], "Ti98": [9.9, 5.3, 10.18], "Ti99": [4.94, 8.68, 2.54], "Ti100": [7.38, 0.04, 2.01], "Ti101": [5.18, 2.3, 7.91], "Ti102": [2.29, 7.95, 7.55], "Ti103": [6.54, 6.63, 0.21], "Ti104": [10.45, 1.89, 5.76], "Ti105": [2.18, 9.62, 3.31], "Ti106": [7.88, 9.18, 9.34], "Ti107": [8.73, 5.3, 2.02], "Ge108": [3.12, 1.49, 5.43]}}, "gap_in_hse06_ev": 4.27, "gap_in_r2scan_ev": 3.01, "levels": [{"charges": "+1/0", "above_valence_edge_in_hse06_ev": 0.85, "below_conduction_edge_in_hse06_ev": 3.42, "above_valence_edge_in_r2scan_ev": 0.07, "notes_on_hse06": ["Here the spin changes on the atoms beside the Ge, and hardly on the Ge itself."]}, {"charges": "0/−1", "above_valence_edge_in_hse06_ev": 3.49, "below_conduction_edge_in_hse06_ev": 0.78, "above_valence_edge_in_r2scan_ev": 2.81, "notes_on_hse06": ["Here a carrier lies mainly on the film's atoms beyond the defect's first neighbours at charge −1, in a trap that the film has anyway or that the defect made."]}, {"charges": "−1/−2", "above_valence_edge_in_hse06_ev": 3.72, "below_conduction_edge_in_hse06_ev": 0.56, "above_valence_edge_in_r2scan_ev": 3.53, "notes_on_hse06": ["Here a carrier lies mainly on the film's atoms beyond the defect's first neighbours at charge −1 and −2, in a trap that the film has anyway or that the defect made."]}], "vertical_levels": [{"from_charge": "+1", "to_charge": "0", "above_valence_edge_in_hse06_ev": 2.42, "below_conduction_edge_in_hse06_ev": 1.86}], "states_in_hse06": [{"charge": "+1", "unpaired_electrons": 1, "carriers": "on or beside the defect", "lowest_of_the_charges_tried_at_fermi_levels": "below 0.85 eV", "formation_energy_in_r2scan_ev": 4.88, "correction_included_in_hse06_ev": 0.02, "bonds_of_the_added_Ge": "O at 1.74, O at 1.76, O at 1.79, O at 1.82 Å", "atoms_with_most_spin": [{"atom": "O16", "spin": 0.88, "from_the_added_atom_angstrom": 2.6, "bonds": "Ti at 1.96, Ti at 2.10 Å"}], "other_minima": [{"uncorrected_energy_over_this_in_hse06_ev": -0.15, "unpaired_electrons": 1, "carriers": "some trapped elsewhere in the film"}, {"uncorrected_energy_over_this_in_hse06_ev": 0.49, "unpaired_electrons": 1}], "unpaired_electrons_tried_in_either_method": [1], "starts": {"HSE06": 4, "r²SCAN": 9}, "largest_force_ev_per_angstrom": 0.031, "relaxed_positions_of_atoms_that_moved_over_0.15_angstrom": {"O16": [5.22, 2.07, 4.47], "O20": [3.49, 3.32, 7.56], "O31": [6.34, 2.7, 6.51], "O38": [6.05, 7.68, 3.71], "O46": [5.61, 0.67, 8.43], "O47": [2.75, 3.0, 4.58], "O48": [0.6, 8.43, 7.41], "O54": [2.25, 7.2, 5.82], "O62": [3.74, 5.66, 4.16], "O66": [4.09, 0.98, 6.62], "O70": [6.01, 4.53, 4.79], "Ti73": [7.04, 1.67, 5.09], "Ti83": [3.94, 7.1, 5.2], "Ti101": [5.06, 2.39, 7.86], "Ge108": [2.85, 1.4, 5.43]}}, {"charge": "0", "unpaired_electrons": 0, "lowest_of_the_charges_tried_at_fermi_levels": "above 0.85 eV and below 3.49 eV", "formation_energy_in_r2scan_ev": 4.95, "bonds_of_the_added_Ge": "O at 1.74, O at 1.77, O at 1.80, O at 1.82 Å", "unpaired_electrons_tried_in_either_method": [0], "starts": {"HSE06": 2, "r²SCAN": 9}, "largest_force_ev_per_angstrom": 0.035, "relaxed_positions_of_atoms_that_moved_over_0.15_angstrom": {"O16": [5.15, 2.06, 4.47], "O20": [3.55, 3.34, 7.49], "O46": [5.62, 0.67, 8.46], "O47": [2.72, 2.97, 4.57], "O48": [0.59, 8.4, 7.35], "O62": [3.79, 5.57, 4.22], "O66": [4.08, 0.97, 6.68], "Ti83": [4.0, 7.02, 5.15], "Ge108": [2.87, 1.39, 5.46]}}, {"charge": "−1", "unpaired_electrons": 1, "carriers": "some trapped elsewhere in the film", "lowest_of_the_charges_tried_at_fermi_levels": "above 3.49 eV and below 3.72 eV", "formation_energy_in_r2scan_ev": 7.76, "correction_included_in_hse06_ev": 0.05, "bonds_of_the_added_Ge": "O at 1.74, O at 1.76, O at 1.79, O at 1.80 Å", "atoms_with_most_spin": [{"atom": "Ti96", "spin": 0.78, "from_the_added_atom_angstrom": 3.4, "bonds": "O at 1.97, O at 2.00, O at 2.04, O at 2.04, O at 2.05, O at 2.09 Å"}], "unpaired_electrons_tried_in_either_method": [1], "starts": {"HSE06": 4, "r²SCAN": 12}, "largest_force_ev_per_angstrom": 0.024, "relaxed_positions_of_atoms_that_moved_over_0.15_angstrom": {"O16": [5.22, 2.05, 4.45], "O20": [3.57, 3.31, 7.52], "O47": [2.78, 2.93, 4.63], "O48": [0.6, 8.41, 7.4], "O54": [2.27, 7.17, 5.81], "O62": [3.79, 5.55, 4.24], "O66": [4.12, 0.94, 6.68], "Ti83": [3.97, 7.01, 5.17], "Ti96": [1.13, 3.7, 3.71], "Ge108": [2.89, 1.35, 5.48]}}, {"charge": "−2", "unpaired_electrons": 2, "carriers": "some trapped elsewhere in the film", "lowest_of_the_charges_tried_at_fermi_levels": "above 3.72 eV", "formation_energy_in_r2scan_ev": 11.29, "correction_included_in_hse06_ev": 0.14, "bonds_of_the_added_Ge": "O at 1.73, O at 1.76, O at 1.79, O at 1.80 Å", "atoms_with_most_spin": [{"atom": "Ti85", "spin": 0.83, "from_the_added_atom_angstrom": 7.0, "bonds": "O at 1.94, O at 2.04, O at 2.05, O at 2.06, O at 2.10, O at 2.13 Å"}, {"atom": "Ti96", "spin": 0.8, "from_the_added_atom_angstrom": 3.4, "bonds": "O at 1.97, O at 2.00, O at 2.03, O at 2.04, O at 2.06, O at 2.10 Å"}], "other_minima": [{"uncorrected_energy_over_this_in_hse06_ev": 0.66, "unpaired_electrons": 0, "carriers": "on or beside the defect"}], "unpaired_electrons_tried_in_either_method": [0, 2], "starts": {"HSE06": 3, "r²SCAN": 21}, "largest_force_ev_per_angstrom": 0.04, "relaxed_positions_of_atoms_that_moved_over_0.15_angstrom": {"O2": [7.75, 8.33, 5.43], "O16": [5.22, 2.05, 4.43], "O20": [3.57, 3.32, 7.51], "O38": [5.76, 7.49, 3.89], "O47": [2.79, 2.94, 4.64], "O48": [0.62, 8.39, 7.32], "O62": [3.77, 5.53, 4.2], "O66": [4.12, 0.94, 6.67], "Ti96": [1.14, 3.7, 3.71], "Ge108": [2.89, 1.35, 5.48]}}]}